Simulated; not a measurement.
{"formula": "Ag2Cr2SiS6", "space_group": "C2/m", "property": "altermagnetism and spin splitting", "method": {"name": "r²SCAN", "program": "dft", "known_error": "Its classing of a given order agreed with a second analysis for all 137 antiferromagnets in our tests, so it is as sure as the calculated order and structure."}, "notes": ["In the calculated order, spins are opposed in all of the Cr–Cr pairs at 3.26 Å and in none at 3.54 Å. The real crystal's pattern can be another.", "The remaining notes are on the crystal's structure and ground state.", "r²SCAN can choose the wrong magnetic order, or give one to a crystal that really has none."], "caution": "The crystal's structure or ground state is in some doubt; see the notes after the results.", "structure": {"cell": {"a": 6.023, "b": 10.257, "c": 7.147, "beta": 96.22}, "sites": [["Ag", "4g", 0, 0.1526, 0], ["Cr", "4h", 0, 0.3411, 0.5], ["Si", "2c", 0, 0, 0.5], ["S", "4i", 0.3366, 0, 0.6859], ["S", "8j", 0.1392, 0.1627, 0.323]], "relaxed_in": "r²SCAN", "starting_structure": "a calculated one from the Alexandria database"}, "values": {"is_altermagnet": false, "largest_spin_moment_within_a_sphere_μB": 2.67}, "ground_state": {"method": "r²SCAN", "program": "dft", "energy_above_hull_meV_per_atom": 35, "magnetic_order": "antiferromagnetic"}, "notes_on_the_results": {"notes": ["It isn't an altermagnet, since a translation takes one spin's atoms to the other's, which makes the two spins' bands the same at every k-point. None of the orders that were searched is one.", "The remaining notes are on the crystal's structure and ground state.", "Without a U, the gap in r²SCAN of a compound with moments on an open d shell can be several times too narrow."]}}